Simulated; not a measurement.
{"formula": "CaMg2Bi2", "space_group": "P-3m1", "property": "the gap in a hybrid that is tuned to an exact condition in this crystal", "method": {"name": "an optimally tuned hybrid, starting from the crystal as relaxed in r²SCAN+rVV10", "program": "Our DFT code; Quantum ESPRESSO 7.5 and the patched development version 8.0dev_s227 for the tuning; Wannier90 4.0.3", "run_in": "an optimally tuned hybrid", "in_general": "It is a PBE-based variant of Wing et al.'s hybrid (arXiv:2012.03278). Exact exchange has a share 1/ε∞ at long range. At short range it is tuned until removing an electron from a valence Wannier function costs its level's depth. Elements beyond Ni bring spin–orbit coupling. On 16 simple solids' measured cells, ours missed measured gaps by 0.13 eV on average, 0.4 at worst, allowing for omitted zero-point motion. Quantum ESPRESSO gives the energies, Wannier90 the function, pydefect the images' term and our DFT code the bands. Our own scripts find the share and the function's level and spread, and take spin–orbit coupling and off-mesh edges from a simpler hybrid."}, "notes": ["The crystal as relaxed in r²SCAN+rVV10 was calculated, with no atom moved, in a hybrid based on PBE whose share of exact exchange changes smoothly with the distance between electrons, from one value to another, and is half-way at 1.3 Å. That distance, set by a range parameter of 0.2 per bohr, is held fixed. Quantum ESPRESSO and Wannier90 tuned the share, and our DFT code gave the bands.", "The share at short range was tuned on a Wannier function of the topmost isolated valence bands (6 per formula unit), the one whose mean level was highest in a first trial. Its centre is at Bi, and its spread is 4.28 Å².", "None of the solids behind this hybrid's stated error has an element beyond Ba, so its error here may be larger."], "caution": "Some of these results are doubtful; see the notes after them.", "values": {"band_gap_by_the_optimally_tuned_hybrid_in_eV": null, "excess_of_the_least_direct_gap_over_the_band_gap_by_the_optimally_tuned_hybrid_in_eV": null, "tuned_share_of_exact_exchange_at_short_range_in_%": 31.9, "spread_of_the_Wannier_function_that_it's_tuned_on_in_Å²": 4.28}, "structure": {"cell": {"a": 4.735, "c": 7.652}, "sites": [["Ca", "1a", 0, 0, 0], ["Mg", "2d", "1/3", "2/3", 0.3715], ["Bi", "2d", "1/3", "2/3", 0.7591]], "relaxed_in": "r²SCAN+rVV10", "starting_structure": "a measured one from the Crystallography Open Database"}, "notes_on_the_results": {"notes": ["At long range the share is 9.3%, the inverse of the electronic permittivity, which by perturbation theory in r²SCAN is 10.8, the mean of the principal values 10.6, 10.6 and 11.1.", "In exact theory, taking an electron out of the highest filled level costs just that level's depth. A solid's bands are too spread out to show whether a hybrid obeys this, so it is asked of the function. In a cell of 40 atoms, with 0.18 eV added for the hole's periodic images, taking the electron out cost 0.07 eV more than the depth at a share of 24%, and 0.02 eV more than the depth at a share of 30%. A straight line through those gives the tuned share, 31.9%. An error of a tenth in the images' term would move that by 2.0 points.", "Band gap in the tuned hybrid, without spin–orbit coupling: 1.31 eV, direct, at Γ.", "The gap with the coupling isn't given. With the coupling, r²SCAN's gap is 0.50 eV, but it may be one between inverted bands, which this hybrid would misjudge. In an ordinary gap the coupling makes about the same change in r²SCAN and in the hybrid, and that couldn't be shown here.", "The hybrid's own run with the coupling gave 0.67 eV, which is false if the bands are inverted."]}, "run_times": {"this_calculation": ["Our DFT code, r²SCAN DFPT permittivity and Born charges with their ground state (5 atoms, 196 k-points, 196-point k-mesh for the density and further k-points of its own for the field's response): 2.6 min on 16 vCPUs (Intel Xeon).", "pydefect, image-charge correction: 2 s on 4 vCPUs (AMD EPYC).", "Our DFT code, PBE-based global hybrid single point (5 atoms, 144 k-points): 22 s on 16 vCPUs (Intel Xeon).", "Our DFT code, range-separated hybrid single point (5 atoms, 144 k-points): 14 s on 16 vCPUs (AMD EPYC).", "Our DFT code, r²SCAN+SOC single point with band energies (5 atoms, 75 k-points, with a search for the band edges over many further k-points): 5 s on 16 vCPUs (AMD EPYC).", "Our DFT code, PBE-based global hybrid+SOC single point (5 atoms, 144 k-points): 2.1 min on 16 vCPUs (AMD EPYC)."]}}